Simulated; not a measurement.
{"formula": "Zr2CoIrSb2", "space_group": "Pm", "property": "orbital make-up of the electronic states", "method": {"name": "r²SCAN, with Löwdin's projections of the states", "program": "our DFT code", "known_error": "In our tests on 61 crystals, our DFT code and VASP agreed within 0.05 eV on a centre and 1 point on a share nine times in ten, but another choice of orbitals often changes a share by 10 to 60% of itself, and typically moves a centre by 0.1 eV, or by 0.3 for an early metal's d and 0.7 for a metal's p."}, "notes": ["Our DFT code projects the states on free atoms' orbitals, made orthogonal by Löwdin's method, and our own script averages over energy, so counts and shares are approximate.", "A shell's centre is the mean energy of the middle 80% of its filled states, over all its element's atoms, and its marks are the means around their 10% and 90% points. Its count includes its share of the bonds, so a formally empty shell has one too.", "Energies are from the valence-band top, and states are counted down to −12 eV, or −17 for Zr 4d, Sb 5s and Sb 5p. A shell may have gaps between its marks, so its centre is a mean and needn't be a level. Weight in a distant band can pull a mark far out, and the centre too.", "The shares of the highest filled and the lowest empty state are means over any states that are degenerate with them. Those within 0.3 eV can differ, since a flatter band nearby can outweigh that state.", "The rest of the states lies in shells that aren't named, such as most elements' outer s, or in no orbital, as between the atoms. Most metals' empty p shells aren't projected on, so their neighbours' counts and shares take in part of that weight.", "These states are calculated without spin–orbit coupling, which would split Ir 5d and Sb 5p.", "The remaining notes are on the crystal's structure and ground state.", "r²SCAN puts the magnetic metals Cr, Fe and Co too low in energy beside many of their compounds, so one that has been made can seem unstable, most of all where that element is among its competing phases.", "With spin–orbit coupling a gap in r²SCAN is usually too narrow, so it needn't be nearer the real one than the gap without."], "caution": "The crystal's structure or ground state is in some doubt; see the notes after the results.", "values": {"filled_shells": {"Zr 4d": {"electrons_per_atom": 3.1, "centre_eV": -2.12, "lower_mark_eV": -5.8, "upper_mark_eV": -0.4}, "Co 3d": {"electrons_per_atom": 8.1, "centre_eV": -1.24, "lower_mark_eV": -2.6, "upper_mark_eV": -0.5}, "Ir 5d": {"electrons_per_atom": 8.1, "centre_eV": -2.8, "lower_mark_eV": -4.6, "upper_mark_eV": -1.3}, "Sb 5s": {"electrons_per_atom": 1.5, "centre_eV": -10.06, "lower_mark_eV": -10.7, "upper_mark_eV": -6.9}, "Sb 5p": {"electrons_per_atom": 3.6, "centre_eV": -3.47, "lower_mark_eV": -5.3, "upper_mark_eV": -0.8}}, "shares_within_0.3_eV_of_the_valence_band_top_percent": {"Zr 4d": 42, "Co 3d": 29, "Sb 5p": 14, "Ir 5d": 8, "the rest": 7}, "shares_within_0.3_eV_of_the_conduction_band_bottom_percent": {"Co 3d": 38, "Zr 4d": 36, "Sb 5p": 13, "Ir 5d": 9, "the rest": 3}, "shares_of_the_highest_filled_state_percent": {"Zr 4d": 60, "Co 3d": 13, "Sb 5p": 12, "Ir 5d": 8, "the rest": 7}, "shares_of_the_lowest_empty_state_percent": {"Co 3d": 42, "Zr 4d": 31, "Sb 5p": 12, "Ir 5d": 11, "the rest": 2}}, "structure": {"cell": {"a": 7.61, "b": 4.386, "c": 14.544, "beta": 99.89}, "sites": [["Zr", "1a", 0, 0, 0], ["Zr", "1a", 0.2426, 0, 0.7509], ["Zr", "1a", 0.4919, 0, 0.5027], ["Zr", "1a", 0.7466, 0, 0.2433], ["Zr", "1b", 0.0054, 0.5, 0.5039], ["Zr", "1b", 0.2457, 0.5, 0.2436], ["Zr", "1b", 0.5006, 0.5, 0.0037], ["Zr", "1b", 0.758, 0.5, 0.7553], ["Co", "1a", 0.1856, 0, 0.5651], ["Co", "1a", 0.6871, 0, 0.0613], ["Co", "1a", 0.939, 0, 0.8159], ["Co", "1b", 0.1857, 0.5, 0.0607], ["Ir", "1a", 0.4341, 0, 0.3103], ["Ir", "1b", 0.4372, 0.5, 0.815], ["Ir", "1b", 0.6871, 0.5, 0.5656], ["Ir", "1b", 0.9358, 0.5, 0.3109], ["Sb", "1a", 0.1236, 0, 0.3795], ["Sb", "1a", 0.371, 0, 0.1189], ["Sb", "1a", 0.6331, 0, 0.8792], ["Sb", "1a", 0.8817, 0, 0.63], ["Sb", "1b", 0.1198, 0.5, 0.8786], ["Sb", "1b", 0.3669, 0.5, 0.6257], ["Sb", "1b", 0.6237, 0.5, 0.3756], ["Sb", "1b", 0.873, 0.5, 0.1188]], "relaxed_in": "r²SCAN", "starting_structure": "a calculated one from the Open Quantum Materials Database"}, "ground_state": {"method": "r²SCAN", "program": "our DFT code", "energy_above_hull_meV_per_atom": 19, "magnetic_order": "none"}, "notes_on_the_results": {"notes": ["The remaining notes are on the crystal's structure and ground state.", "The ground state's band edges weren't searched for again with spin–orbit coupling, so its gap with that may be too wide.", "Without spin–orbit coupling, a narrow gap in r²SCAN of a compound of Sb, Te, Hg or Tl can be too wide as well as too narrow."]}, "run_times": {"this_property": ["Our DFT code, r²SCAN single point with density of states (24 atoms, 72 k-points, 416-point k-mesh for the density of states): 4.2 min on 16 vCPUs (AMD EPYC)."]}}